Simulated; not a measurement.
{"formula": "LuInF6", "space_group": "Fm-3m", "property": "band gap", "method": {"name": "HSE06, without phonons or spin–orbit coupling, but for the values that name the coupling", "program": "dft"}, "notes": ["The change that spin–orbit coupling makes to the gap is from HSE06 made self-consistent with it."], "structure": {"cell": {"a": 8.401}, "sites": [["Lu", "4a", 0, 0, 0], ["In", "4b", 0.5, 0.5, 0.5], ["F", "24e", 0.2533, 0, 0]], "relaxed_in": "r²SCAN", "starting_structure": "a calculated one, made by putting other elements into a structure from the Materials Project or the Crystallography Open Database and relaxing it with the learned potential PET-OMat"}, "values": {"band_gap_eV": 7.95, "gap_type": "indirect", "valence_top_at": "L", "conduction_bottom_at": "Γ", "least_direct_gap_eV": 8.13, "least_direct_gap_at": "Γ", "band_gap_with_spin_orbit_eV": 7.8, "least_direct_gap_with_spin_orbit_eV": 8.01}, "ground_state": {"method": "r²SCAN", "program": "dft", "energy_above_hull_meV_per_atom": 41, "band_gap_eV": 5.73, "magnetic_order": "none"}, "notes_on_the_results": {"on_the_method": {"known_error": "In our tests on 19 halides to which it gave over 6 eV, HSE06 was 2 eV narrower than the measured gap on average."}}, "run_times": {"this_property": ["HSE06 single point with band energies (8 atoms, 4×4×4 k-mesh, bands at 1 k-point): 8 s on 16 vCPUs (Intel Xeon).", "r²SCAN+SOC single point with band energies (8 atoms, 4×4×4 k-mesh, with a search for the band edges over many further k-points): 5 s on 4 vCPUs (AMD EPYC 9R45).", "HSE06+SOC single point (8 atoms, 4×4×4 k-mesh): 86 s on 16 vCPUs (Intel Xeon).", "Together these used 25 vCPU-minutes."]}}